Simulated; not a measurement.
{"formula": "Sr4RhTaO8", "space_group": "Cmmm", "property": "point defect", "of": {"defect": "N on O's site", "site": ["O", "8o", 0.2529, 0, 0.2539]}, "method": {"name": "DD-RSH-CAM supercell at one k-point, with the atoms held where r²SCAN left them after a search in PBEsol, and corrected for its size", "program": "VASP 6.6.1, with our DFT code for the band gap and the permittivities, and pydefect 0.10.1 for the correction", "known_error": "Four deep acceptors' levels were 0.4 to 1.2 eV deeper than measured."}, "notes": ["VASP then ran DD-RSH-CAM on four of the defect's structures and on the perfect cell, with the atoms held. Those are the states that were stable in r²SCAN or might become so, and the hybrid hasn't tested any other charge. The valence-band top is the perfect cell's highest level, moved by r²SCAN's step from its k-point to the true top, and the gap of 5.2 eV is DD-RSH-CAM's by our DFT code. These values leave out spin–orbit coupling, which hardly changes the ground state's gap. DD-RSH-CAM's share of exact exchange falls from 100% at short range to 22% at long range, which is the inverse of the crystal's electronic permittivity, and is half way between at 0.3 Å. Where a band edge is made of d levels whose shell isn't full, DD-RSH-CAM's gap can be far too wide: by 1 to 3 eV in the monoxides from MnO to NiO (Liu et al., 2020, J. Phys.: Condens. Matter 32, 015502). In our tests it is 0.7 eV too wide in TiO₂, whose shell is empty, and in LiCoO₂, whose cobalt has no moment, it is 6.5 eV where HSE06 gives 4.2.", "Each charge's spin was chosen at a k-point that splits degenerate levels, and in PBEsol unless another came close there, so a higher one may be the true one. Only the nearest neighbours are listed, so longer bonds may be left out.", "The remaining notes are on the crystal's structure and ground state.", "In our tests on compounds of Rh, Ir, Pd, Pt or Au with oxygen or a halogen, the gap in r²SCAN was typically 30 to 50% narrower than HSE06's, which may itself be too wide."], "caution": "Some of these results are doubtful; see the notes after them.", "structure": {"cell": {"a": 5.574, "b": 12.697, "c": 5.568}, "sites": [["Sr", "4i", 0, 0.3524, 0], ["Sr", "4j", 0, 0.1453, 0.5], ["Rh", "2a", 0, 0, 0], ["Ta", "2c", 0.5, 0, 0.5], ["O", "4i", 0, 0.1642, 0], ["O", "4j", 0, 0.34, 0.5], ["O", "8o", 0.2529, 0, 0.2539]], "relaxed_in": "r²SCAN", "starting_structure": "a guess, made by putting other elements into another crystal's structure, and relaxing or resizing it with learned potentials"}, "values": {"host_band_gap_eV": 5.15, "stable_charges": [1, 0, -1], "transition_levels": [{"charges": "+1/0", "above_valence_band_eV": 1.34, "below_conduction_band_eV": 3.81}, {"charges": "0/-1", "above_valence_band_eV": 1.68, "below_conduction_band_eV": 3.48}]}, "ground_state": {"method": "r²SCAN", "program": "our DFT code", "energy_above_hull_meV_per_atom": 0, "magnetic_order": "none"}, "notes_on_the_results": {"notes": ["Charges from +1 to −1 were calculated, in a supercell of 84 atoms whose images lie 11.1 Å apart. There, at one mean-value k-point, away from Γ, VASP relaxed eleven defect structures with PBEsol, and then, with r²SCAN, the best at each charge that the defect held. A relaxation stops, often at its first step in the second functional, once it is predicted to gain under 4 meV more in the first or 8 meV in the second, and that gain is counted. One that runs out of steps may have up to 50 meV left. The size correction (after Kumagai and Oba) uses a static permittivity of 13 to 21 by axis. Of three sites it is on the one that is lowest at a charge of −1, by 0.80 and 1.02 eV in PBEsol. Its other charges were started only there, and on another site its levels may differ.", "As the Fermi level rises through the gap, the defect's charge goes from +1 to 0, then −1. (+1/0) lies 1.34 eV above the valence-band top and 3.81 eV below the conduction-band bottom. (0/−1) lies 1.68 eV above the valence-band top and 3.48 eV below the conduction-band bottom.", "Counting from the valence-band top, the study from r²SCAN's energies, in HSE06's gap of 3.5 eV, has (+1/0) at 0.91 eV; (0/−1) at 1.25 eV. That puts (+1/0) 2.59 eV and (0/−1) 2.25 eV below HSE06's conduction-band bottom.", "At a charge of −1, it has 1 Ta at 1.87 Å and 1 Rh at 1.94 Å, where O had 1 Ta at 1.94 Å and 1 Rh at 2.00 Å. At a charge of 0, with one unpaired electron and 73% of the atoms' spin on one Rh and one N, it has 1 Rh at 1.89 Å, 1 Ta at 1.93 Å and 4 Sr at 2.74 Å, where O had 1 Ta at 1.94 Å, 1 Rh at 2.00 Å and 4 Sr at 2.70 to 2.72 Å. At a charge of +1, with two unpaired electrons and 76% of the atoms' spin on one Rh and one N, it has 1 Rh at 1.83 Å and 1 Ta at 2.00 Å, where O had 1 Ta at 1.94 Å and 1 Rh at 2.00 Å.", "At a charge of +1, DD-RSH-CAM leaves a force of 3.3 eV/Å, net of any in the perfect cell, on an atom, so that state might gain up to some tenths of an eV by relaxing."]}, "run_times": {"this_property": ["Our DFT code, r²SCAN DFPT permittivity and Born charges with their ground state (14 atoms, 96 k-points, further k-points of its own for the field's response): 24 s on 16 vCPUs (AMD EPYC).", "Our DFT code, RPA@r²SCAN dielectric matrix at one q-point with its ground state (14 atoms, 4 k-points, 822 empty bands, 150 eV screening cutoff): 19 s on 16 vCPUs (Intel Xeon).", "Our DFT code, DD-RSH-CAM single point (14 atoms, 48 k-points): 42 s on 16 vCPUs (Intel Xeon).", "Our DFT code, DD-RSH-CAM's screened stand-in single point with band energies (14 atoms, 48 k-points, bands at 3 k-points): 80 s on 16 vCPUs (Intel Xeon).", "Our DFT code, r²SCAN single point (14 atoms, 48 k-points): 13 s on 4 vCPUs (Intel Xeon).", "Our DFT code, HSE06 single point with band energies (14 atoms, 48 k-points, bands at 3 k-points): 2.2 min on 16 vCPUs (Intel Xeon).", "Our DFT code, r²SCAN single point with band energies (14 atoms, 162 k-points, bands at 4 k-points): 22 s on 4 vCPUs (Intel Xeon).", "Our DFT code, r²SCAN DFPT Γ-point phonons, permittivity and Born charges with their ground state (14 atoms, 96 k-points, further k-points of its own for the field's response): 52 s on 16 vCPUs (AMD EPYC).", "pydefect, finite-size charge corrections, 18 runs: 2 to 4 s each on 4 vCPUs (Intel Xeon), summing to 47 s.", "Its runs, timed or not, include those on the perfect crystal, and the semilocal search for the defect's structures."]}}